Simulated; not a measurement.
{"formula": "MgAgSb", "space_group": "F-43m", "property": "phonon spectrum", "method": {"name": "harmonic phonons by finite displacements in r²SCAN+rVV10", "program": "The DFT code for the forces and phonopy 4.13 for the interpolation, with our own scripts for the force constants and sums", "known_error": "In our tests on crystals that r²SCAN makes metals without moments, the entropy at 298 K was typically 2% from the measured one and at worst 13% too low (13 crystals), the highest optical frequency at Γ, without any longitudinal shift, typically 4% and at worst 14% (14), and the zone's boundary wasn't tested."}, "notes": ["The force constants are from frozen waves at 3 distinct wavevectors, on a superlattice that is at least 9 Å across.", "The electrons are smeared by 0.15 eV, which weakens any anomaly that comes from the Fermi surface.", "On a superlattice under 10 Å across the displacements may be off by 5% or more, since it has few of the long waves on which they rest.", "The sums over the modes are given whether or not the crystal survives to each temperature, and leave out anharmonicity, thermal expansion and the electrons' part.", "The k-points can move a metal's low modes far: in our tests a denser mesh raised one by half in one metal, and made a large imaginary one real in another.", "An instability that the Fermi surface causes between the calculated wavevectors could be missed, as could a weak one to a uniform strain.", "The Debye temperature is that of a Debye spectrum with the same mean frequency, and can lie far from the usual one, which rests on the sound waves.", "The dispersion's lines are in the reciprocal axes of the conventional cell, and run from Γ up to the wave that doubles the primitive cell. A point with * is interpolated, which is least sure for the lowest branches, and can make a real mode imaginary. On a superlattice under 10 Å across, a low mode with * can be off by half or more, as one was in our test of HfVGe.", "The values leave out spin–orbit coupling."], "caution": "The crystal's structure or ground state is in some doubt; see the notes after the results.", "values": {"has_imaginary_modes": false, "highest_frequency_cm-1": 241, "optical_frequencies_at_gamma_cm-1": [138, 138, 138, 177, 177, 177], "frequencies_at_zone_boundary_cm-1": {"L": [35, 35, 101, 132, 132, 148, 192, 192, 241], "X": [51, 51, 120, 120, 121, 124, 187, 194, 194]}, "dispersion_cm-1": {"(ζ, 0, 0)": {"ζ = 0": [0, 0, 0, 138, 138, 138, 177, 177, 177], "ζ = 1/4*": [25, 25, 48, 134, 134, 138, 181, 185, 185], "ζ = 1/2*": [42, 42, 86, 128, 128, 136, 188, 195, 195], "ζ = 3/4*": [50, 50, 109, 123, 123, 131, 188, 196, 196], "ζ = 1": [51, 51, 120, 120, 121, 124, 187, 194, 194]}, "(ζ, ζ, 0)": {"ζ = 0": [0, 0, 0, 138, 138, 138, 177, 177, 177], "ζ = 1/4*": [18, 38, 68, 132, 135, 136, 179, 191, 198], "ζ = 1/2*": [34, 68, 88, 123, 129, 149, 185, 203, 217], "ζ = 3/4*": [47, 70, 96, 121, 122, 150, 191, 193, 206], "ζ = 1": [51, 51, 120, 120, 121, 124, 187, 194, 194]}, "(ζ, ζ, ζ)": {"ζ = 0": [0, 0, 0, 138, 138, 138, 177, 177, 177], "ζ = 1/8*": [16, 16, 48, 135, 136, 136, 180, 180, 189], "ζ = 1/4*": [27, 27, 82, 134, 134, 136, 185, 185, 212], "ζ = 3/8*": [33, 33, 97, 132, 132, 143, 190, 190, 233], "ζ = 1/2": [35, 35, 101, 132, 132, 148, 192, 192, 241]}}, "density_of_states": {"bin_width_cm-1": 20, "percent_of_modes": [0, 6, 12, 5, 9, 3, 23, 8, 0, 23, 8, 3, 0]}, "mean_frequency_cm-1": 131, "mean_frequency_by_element_cm-1": {"Mg": 180, "Ag": 103, "Sb": 110}, "debye_temperature_of_the_mean_frequency_K": 251, "widest_gap_cm-1": 24, "branch_groups": [{"branches": 6, "range_cm-1": [0, 153], "kinetic_energy_percent": {"Sb": 47, "Ag": 42, "Mg": 11}}, {"branches": 3, "range_cm-1": [177, 241], "kinetic_energy_percent": {"Mg": 79, "Ag": 16}}], "zero_point_energy_meV_per_atom": 24.4, "vibrational_free_energy_meV_per_atom": {"50 K": 23, "100 K": 17, "200 K": -8, "298 K": -44, "600 K": -200, "1000 K": -466}, "vibrational_entropy_J_per_K_mol_atoms": {"50 K": 6.4, "100 K": 16.3, "200 K": 30.8, "298 K": 40.2, "600 K": 57.3, "1000 K": 70.0}, "isochoric_heat_capacity_J_per_K_mol_atoms": {"50 K": 10.1, "100 K": 18.3, "200 K": 22.9, "298 K": 24.0, "600 K": 24.7, "1000 K": 24.9}, "isochoric_specific_heat_at_298_K_J_per_g_K": 0.283, "mean_on_site_force_constant_N_per_m": {"Mg": 49, "Ag": 86, "Sb": 100}, "rms_displacement_along_one_axis_at_298_K_Å": {"Mg": 0.138, "Ag": 0.133, "Sb": 0.116}, "rms_displacement_along_one_axis_at_0_K_Å": {"Mg": 0.067, "Ag": 0.046, "Sb": 0.041}}, "structure": {"cell": {"a": 6.484}, "sites": [["Mg", "4a", 0, 0, 0], ["Ag", "4c", 0.25, 0.25, 0.25], ["Sb", "4b", 0.5, 0.5, 0.5]], "relaxed_in": "r²SCAN+rVV10", "starting_structure": "a measured one from the Crystallography Open Database"}, "ground_state": {"method": "r²SCAN+rVV10", "program": "dft", "energy_above_hull_meV_per_atom": 20, "magnetic_order": "none"}, "notes_on_the_results": {"notes": ["The zone's boundary is listed only where a wave doubles the cell. The softest mode there has 53% of its kinetic energy on Ag and 40% on Sb, and moves the atoms mostly across the wavevector. Ag moves furthest.", "The remaining notes are on the crystal's structure and ground state.", "Its volume ends 9% smaller than in the measured structure from which it began, which is beyond the usual error."]}, "run_times": {"this_property": ["r²SCAN+rVV10 single point (3 atoms, 14×14×14 k-mesh): 18 s on 4 vCPUs (AMD EPYC).", "r²SCAN+rVV10 single point, 7 runs: from 14 s (3 atoms, 14×14×14 k-mesh) to 47 s (6 atoms, 1,372 k-points) on 16 vCPUs (AMD EPYC), summing to 3.3 min.", "phonopy, phonon spectrum and thermal properties from given force constants (3 atoms): 2 s on 4 vCPUs (AMD EPYC).", "phonopy, phonon density of states from given force constants (3 atoms): 1 s on 4 vCPUs (AMD EPYC).", "phonopy, phonon dispersion from given force constants (3 atoms): 1 s on 4 vCPUs (AMD EPYC).", "Together these used 55 vCPU-minutes."]}}